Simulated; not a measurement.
{"formula": "LuZnSn2", "space_group": "P4/nmm", "property": "Bader charges", "method": {"name": "r²SCAN, with Bader's analysis of the density", "program": "our DFT code", "known_error": "In our tests on over 100 crystals, our DFT code's and VASP's mean charges of an element differed by 0.01 e in the median, and by about 0.3 e at most, in perchlorates, where our DFT code's match a calculation with all the electrons."}, "notes": ["Sites are numbered by element in the order of the structure's list, and are given only where an element's atoms differ by 0.05 e or more.", "A Bader charge is not an oxidation state: in a salt it's usually smaller, and in an alloy it also counts how the atoms share the space.", "Our own script averages the atoms' charges, and gives any maximum of the density on a bond between two like atoms of a non-metal or metalloid to those atoms.", "Electrons between the atoms, as in an electride, count as an atom's unless the density has a maximum there.", "The values leave out spin–orbit coupling.", "The remaining notes are on the crystal's structure and ground state.", "r²SCAN puts grey tin, the reference for Sn, about 0.1 eV per atom too far below white tin, the metal (against the real difference in Mehl et al., arXiv:2010.07168). So a metal's formation energy can be about 0.1 eV too high for each Sn atom, as our fit to measured intermetallics also finds, with a wide scatter. That changes its energy above the hull only where elemental Sn is a competing phase."], "values": {"mean_charges_e": {"Lu": 1.5, "Zn": -0.2, "Sn": -0.65}, "charges_of_unlike_sites_e": {"Sn1": -0.55, "Sn2": -0.74}, "mean_basin_volumes_Å3": {"Lu": 16.2, "Zn": 17.4, "Sn": 27.7}}, "structure": {"origin_choice": 2, "cell": {"a": 4.287, "c": 9.691}, "sites": [["Lu", "2c", 0.25, 0.25, 0.25], ["Zn", "2a", 0.75, 0.25, 0], ["Sn", "2b", 0.75, 0.25, 0.5], ["Sn", "2c", 0.25, 0.25, 0.8156]], "relaxed_in": "r²SCAN", "starting_structure": "a calculated one from the Materials Project"}, "ground_state": {"method": "r²SCAN", "program": "our DFT code", "energy_above_hull_meV_per_atom": 33, "magnetic_order": "none"}, "run_times": {"this_property": ["Our DFT code, r²SCAN single point with Bader charges (8 atoms, 486 k-points): 27 s on 4 vCPUs (AMD EPYC)."]}}